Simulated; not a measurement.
{"formula": "LiTl3Zr2S6", "space_group": "C2/m", "property": "effective masses", "method": {"name": "r²SCAN without spin–orbit coupling or phonons, as the bare bands' conductivity masses, averaged over each edge's carriers at 300 K", "program": "The DFT code and BoltzTraP2 26.3.1", "known_error": "In our tests against HSE06 with spin–orbit coupling, r²SCAN's mean masses were 8% off for the electrons of 12 semiconductors and 13% off for the holes of nine, which were mostly too light."}, "notes": ["A carrier's mass is the harmonic mean over directions.", "The distance to the next band is the least at one k-point, among the states within 0.1 eV of the edge.", "Spin–orbit coupling on its heavy atoms can change the masses markedly.", "Coordinates of k are in the reciprocal axes of the conventional cell.", "The remaining notes are on the crystal's structure and ground state.", "The gap in r²SCAN is typically 20 to 30% too narrow, by our tests.", "With spin–orbit coupling a gap in r²SCAN is usually too narrow, so it needn't be nearer the real one than the gap without."], "values": {"electron_mass_mₑ": 1.3, "electron_masses_by_direction_mₑ": {"at 2° from a": 1.1, "along b": 1.1, "at 2° from the normal to the ab plane": 2.1}, "electron_density_of_states_mass_mₑ": 3.6, "effective_density_of_conduction_states_at_300_K_per_cm3": 1.7e+20, "conduction_bottom_at": "zone-boundary point k = (0, 1, 0)", "distance_to_the_next_conduction_band_eV": 0.04, "hole_mass_mₑ": 0.34, "hole_masses_by_direction_mₑ": {"at 3° from the normal to the ab plane": 0.17, "at 3° from a": 0.7, "along b": 0.73}, "hole_density_of_states_mass_mₑ": 0.43, "effective_density_of_valence_states_at_300_K_per_cm3": 7e+18, "valence_top_at": "zone-boundary point k = (0, 0, 0.5)", "distance_to_the_next_valence_band_eV": 0.91}, "structure": {"cell": {"a": 6.601, "b": 11.454, "c": 7.753, "beta": 106.16}, "sites": [["Li", "2a", 0, 0, 0], ["Tl", "2d", 0, 0.5, 0.5], ["Tl", "4h", 0, 0.1604, 0.5], ["Zr", "4g", 0, 0.3335, 0], ["S", "4i", 0.2856, 0, 0.813], ["S", "8j", 0.241, 0.1765, 0.1955]], "relaxed_in": "r²SCAN", "starting_structure": "a calculated one from the Alexandria database"}, "ground_state": {"method": "r²SCAN", "program": "dft", "energy_above_hull_meV_per_atom": 9, "magnetic_order": "none"}, "run_times": {"this_property": ["r²SCAN single point with band energies, 6 runs (12 atoms, 40 k-points): from 5 s (bands at 64 k-points) to 19 s (bands at 320 k-points) on 16 vCPUs (Intel Xeon), summing to 90 s.", "BoltzTraP2, band interpolation and Boltzmann transport (12 atoms, 4 bands, 635 irreducible k-points): 24 s on 4 vCPUs (AMD EPYC).", "Together these used 26 vCPU-minutes."]}}